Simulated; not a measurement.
{"formula": "Na2CoS2", "space_group": "Ibam", "property": "lattice thermal conductivity", "of": {"temperature_K": 300}, "method": {"name": "the phonons' Boltzmann equation with three-phonon, four-phonon and isotope scattering but none by spins, and wave-like tunnelling between branches, on forces from r²SCAN", "program": "The DFT code, phono3py 4.13 and FourPhonon 1.3, with our own scripts for the force constants", "known_error": "In our test of r²SCAN near 300 K on 7 crystals with such strongly damped phonons, it was typically a factor of 1.4 from the measured value, and mostly too low. None of those was a metal or a magnet, or held hydrogen."}, "notes": ["The crystal is taken as perfectly ordered, and any mixing of its elements on one kind of site, as in a solid solution, would usually lower the conductivity, and greatly if their masses differ widely.", "The conductivity is a mean over directions, for the perfect lattice as it is at 0 K, whether or not that survives to this temperature.", "The force constants were fitted to the forces in 128 randomly displaced supercells, with Born charges found by perturbation theory with PBEsol+U, on the crystal as relaxed in that, with a U of 3.32 eV on Co.", "The forces are those of the antiferromagnetic state that was calculated, at 0 K. Heat that the spins carry is left out, and so is their scattering of phonons. That scattering would lower the lattice's part, above all where the spins are disordered. In our test at 300 K, MnF₂, MnO and MnTe, and NiO and Fe₂O₃ with a U, came out at 0.7 to 1.4 times their measured conductivities, but Cr₂O₃ at 3.4 times.", "The strongest bonds set the cubic forces' share, which says little of a loosely held atom.", "The carriers' medians are weighted by the heat that each mode carries, and that of the free path needn't be the product of the other two. These medians follow whichever modes still carry the heat, so more scattering can raise them.", "Branches are counted from the lowest at each wavevector.", "The phonons' mesh has 990 wavevectors, and a listed mode's share of the heat is that of all its equivalent wavevectors together. The modes nearest Γ also stand for the longer waves that the mesh misses, so their shares, and those of the lowest frequencies, depend on the mesh. The four-phonon rates are sampled at random, so the lifetime and share of a mode that is scattered mostly that way can be far off.", "Tunnelling between branches is in the conductivity, and is left out of the shares of the heat and of the medians.", "The heat capacity and the diffusivity too are the vibrations' alone.", "Wavevectors q are in the reciprocal axes of the conventional cell. After ≡ comes the shortest equivalent one.", "The remaining notes are on the crystal's structure and ground state.", "r²SCAN can choose the wrong magnetic order, or give one to a crystal that really has none."], "caution": "Some of these results are doubtful; see the notes after them.", "structure": {"cell": {"a": 6.284, "b": 11.207, "c": 5.743}, "sites": [["Na", "8j", 0.1557, 0.3563, 0], ["Co", "4a", 0, 0, 0.25], ["S", "8j", 0.2079, 0.1096, 0]], "relaxed_in": "r²SCAN", "starting_structure": "a calculated one from the Materials Project"}, "values": {"conductivity_W_per_m_K": 1.7, "conductivity_by_axis_W_per_m_K": {"a": 2.0, "b": 1.4, "c": 1.8}, "isotopically_pure_conductivity_W_per_m_K": 1.7, "conductivity_in_100_nm_grains_W_per_m_K": 1.4, "conductivity_by_axis_within_one_100_nm_grain_W_per_m_K": {"a": 1.6, "b": 1.0, "c": 1.5}, "frequency_below_which_heat_is_carried_in_100_nm_grains_cm-1": {"50%": 56, "90%": 153}, "percent_of_heat_by_the_lowest_three_branches_in_100_nm_grains": 70, "lattice_thermal_diffusivity_mm2_per_s": 0.91, "isochoric_heat_capacity_MJ_per_m3_K": 1.91, "heat_carriers": {"median_free_path_nm": 13, "median_speed_km_per_s": 2.2, "median_lifetime_ps": 5.3, "percent_of_heat_capacity_that_carries_half_the_heat": 0.94}, "frequency_below_which_heat_is_carried_cm-1": {"50%": 45, "90%": 133}, "percent_of_heat_by_frequency_cm-1": {"0 to 20": 17, "20 to 40": 28, "40 to 60": 20, "60 to 80": 11, "80 to 100": 7, "100 to 120": 5, "120 to 140": 3, "140 to 160": 2, "160 to 180": 2, "180 to 200": 1, "over 200": 4}, "percent_of_heat_by_branch": {"1": 29, "2": 23, "3": 26, "4": 3, "5": 2, "6": 2, "7 to 30": 16}, "modes_that_carry_the_most_heat": [{"branch": 1, "at": "q = (0, 1/5, 0)", "equivalent_wavevectors": 2, "frequency_cm-1": 14, "speed_km_per_s": 2.2, "lifetime_ps": 130, "percent_of_heat": 3.5}, {"branch": 2, "at": "q = (0, 1/5, 0)", "equivalent_wavevectors": 2, "frequency_cm-1": 14, "speed_km_per_s": 2.4, "lifetime_ps": 110, "percent_of_heat": 3.2}, {"branch": 1, "at": "q = (1/9, 0, 0)", "equivalent_wavevectors": 2, "frequency_cm-1": 14, "speed_km_per_s": 2.4, "lifetime_ps": 96, "percent_of_heat": 2.9}, {"branch": 3, "at": "q = (1/9, 1/5, 0)", "equivalent_wavevectors": 4, "frequency_cm-1": 39, "speed_km_per_s": 4.4, "lifetime_ps": 14, "percent_of_heat": 2.4}, {"branch": 3, "at": "q = (1/9, 0, 0)", "equivalent_wavevectors": 2, "frequency_cm-1": 25, "speed_km_per_s": 4.3, "lifetime_ps": 23, "percent_of_heat": 2.3}, {"branch": 3, "at": "q = (1/9, 1/5, 1/11)", "equivalent_wavevectors": 8, "frequency_cm-1": 45, "speed_km_per_s": 4.3, "lifetime_ps": 7.8, "percent_of_heat": 2.2}, {"branch": 3, "at": "q = (0, 1/5, 1/11)", "equivalent_wavevectors": 4, "frequency_cm-1": 35, "speed_km_per_s": 4.2, "lifetime_ps": 14, "percent_of_heat": 2.1}, {"branch": 2, "at": "q = (1/9, 0, 1/11)", "equivalent_wavevectors": 4, "frequency_cm-1": 19, "speed_km_per_s": 2.5, "lifetime_ps": 40, "percent_of_heat": 2.1}], "heat_capacity_weighted_anharmonic_linewidth_percent_of_frequency": 4.4, "cubic_forces_at_classical_thermal_displacements_percent_of_harmonic": 26, "four_phonon_percent_of_heat_carrying_phonons_scattering": 16, "tunnelling_percent_of_conductivity": 13}, "ground_state": {"method": "r²SCAN", "program": "dft", "energy_above_hull_meV_per_atom": 1, "magnetic_order": "antiferromagnetic"}, "notes_on_the_results": {"notes": ["The conductivity would be 18% higher without four-phonon scattering, and 1% lower in the relaxation-time approximation.", "Our own correction for the longest sound waves, which phono3py's mesh samples poorly, gives 12% of the conductivity.", "The grains' walls are taken to scatter every phonon. The conductivity in grains includes 0.22 W/(m K) of tunnelling, which was calculated again with the walls' scattering added to the modes' widths. The values by axis within one grain include tunnelling.", "Tunnelling isn't calculated again for the mean values without four-phonon scattering and with one isotope of each element, but is held at 0.22 W/(m K).", "By the fitted force constants, the lowest optical mode at Γ is 98 cm⁻¹, moving the atoms mostly along c, with 92% of its kinetic energy on Na; and the lowest mode of the waves that double the cell, at the zone-boundary point q = (0, 0, 1) ≡ (0, 1, 0), is 47 cm⁻¹, moving the atoms mostly along c, with 39% of its kinetic energy on Co, 38% on S and 23% on Na. A mode can be low because its atoms are heavy, so these shares needn't show which atom is held most loosely.", "At 300 K its phonons are strongly damped. Heat then also shifts their frequencies, which is left out, and can change the value by a third or more.", "A separate calculation of its harmonic spectrum, by frozen waves, found no imaginary mode at its own wavevectors.", "The remaining notes are on the crystal's structure and ground state.", "Without a U, the gap in r²SCAN of a compound with moments on an open d shell can be several times too narrow."]}, "run_times": {"this_property": ["Drawing of randomly displaced supercells: 2 s on 4 vCPUs (AMD EPYC).", "r²SCAN single point, 132 runs (spin-polarised): from 9 s (30 atoms, 9 k-points) to 57 s (50 atoms, 9 k-points) on 16 vCPUs, summing to 42 min.", "PBEsol+U single point, 5 runs (10 atoms, spin-polarised): from 8 s (32 k-points, light settings) to 22 s (200 k-points) on 4 vCPUs (AMD EPYC), summing to 58 s.", "PBEsol+U search for the lowest filling of the orbitals, 2 runs (10 atoms, 16 k-points, spin-polarised, light settings): 5 to 11 s each on 4 vCPUs (AMD EPYC).", "PBEsol+U relaxation (10 atoms, 48 k-points, spin-polarised, 5 steps): 13 s on 4 vCPUs (AMD EPYC).", "PBEsol+U single point with band energies (10 atoms, 200 k-points, bands at 78 k-points, spin-polarised): 13 s on 16 vCPUs (AMD EPYC).", "PBEsol+U single point with band energies, 2 runs (10 atoms, 200 k-points, spin-polarised): 28 s (bands at 54 k-points) and 31 s (bands at 30 k-points) on 4 vCPUs (AMD EPYC).", "PBEsol+U DFPT permittivity and Born charges with their ground state (10 atoms, 75 k-points, further k-points of its own for the field's response, spin-polarised): 25 s on 16 vCPUs (AMD EPYC).", "phono3py and FourPhonon, phonon Boltzmann transport with three-phonon scattering and randomly sampled four-phonon processes, after a fit of force constants to given forces (10 atoms, 990 three-phonon q-points): 5.3 min on 16 vCPUs (AMD EPYC).", "Together these used 13 vCPU-hours."]}}